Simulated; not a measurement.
{"formula": "C16H12O10", "space_group": "P-1", "property": "spin–orbit splittings at the band edges", "method": {"name": "r²SCAN with spin–orbit coupling", "program": "dft", "known_error": "In our tests on 11 semiconductors with no atom heavier than tellurium, r²SCAN's split-off energies were typically 5% under the measured ones (in Carrier and Wei, arXiv:cond-mat/0403409), while its gaps are usually too narrow, and its spin splittings have had only one test against measurement (Sakano et al., arXiv:1205.3005)."}, "notes": ["The bands, and so the gap, were made self-consistent with spin–orbit coupling, with no atom moved.", "The crystal has an inversion, which with time reversal keeps every level twofold, so no band's spins are split.", "Coordinates of k are in the reciprocal axes of the conventional cell.", "The remaining notes are on the crystal's structure and ground state.", "In a crystal of molecules, the gap in r²SCAN+rVV10 was typically 35 to 45% narrower than by G₀W₀ in our tests."], "structure": {"cell": {"a": 7.363, "b": 8.537, "c": 12.769, "alpha": 73.22, "beta": 72.68, "gamma": 71.48}, "sites": [["C", "2i", 0.0214, 0.2499, 0.4559], ["C", "2i", 0.1019, 0.1159, 0.6407], ["C", "2i", 0.1335, 0.1078, 0.5293], ["C", "2i", 0.21, 0.9886, 0.7108], ["C", "2i", 0.2048, 0.7194, 0.9165], ["C", "2i", 0.2167, 0.8828, 0.9058], ["C", "2i", 0.2449, 0.4196, 0.0217], ["C", "2i", 0.2443, 0.5973, 0.0121], ["C", "2i", 0.2604, 0.9272, 0.9903], ["C", "2i", 0.2703, 0.972, 0.4876], ["C", "2i", 0.2893, 0.6396, 0.097], ["C", "2i", 0.2964, 0.8048, 0.086], ["C", "2i", 0.3518, 0.8548, 0.67], ["C", "2i", 0.3478, 0.8489, 0.1756], ["C", "2i", 0.3782, 0.8461, 0.5586], ["C", "2i", 0.471, 0.2948, 0.4864], ["H", "2i", 0.0017, 0.7761, 0.3281], ["H", "2i", 0.0064, 0.6497, 0.693], ["H", "2i", 0.1665, 0.6853, 0.8519], ["H", "2i", 0.1708, 0.4347, 0.8116], ["H", "2i", 0.2339, 0.4302, 0.6827], ["H", "2i", 0.2651, 0.0566, 0.9803], ["H", "2i", 0.2945, 0.9678, 0.4005], ["H", "2i", 0.2928, 0.2, 0.1223], ["H", "2i", 0.2671, 0.4898, 0.4501], ["H", "2i", 0.3188, 0.5448, 0.171], ["H", "2i", 0.4443, 0.7596, 0.7219], ["H", "2i", 0.4342, 0.7429, 0.3145], ["O", "2i", 0.0709, 0.2417, 0.3501], ["O", "2i", 0.1066, 0.634, 0.5071], ["O", "2i", 0.1269, 0.4742, 0.7413], ["O", "2i", 0.1751, 0.0133, 0.817], ["O", "2i", 0.2166, 0.3685, 0.9491], ["O", "2i", 0.2826, 0.3205, 0.1173], ["O", "2i", 0.3471, 0.9917, 0.1776], ["O", "2i", 0.3652, 0.397, 0.4156], ["O", "2i", 0.3956, 0.7157, 0.2551], ["O", "2i", 0.4449, 0.3136, 0.5824]], "relaxed_in": "r²SCAN+rVV10", "starting_structure": "a measured one from the Crystallography Open Database"}, "values": {"r²SCAN_gap_without_the_coupling_eV": 2.89, "r²SCAN_gap_with_the_coupling_eV": 2.89, "valence_top_at": "zone-boundary point k = (0.5, 0.5, 0)", "conduction_bottom_at": "near k = (−0.33, 0.08, 0.25)", "valence_spin_splitting_meV": 0, "valence_spin_splitting_coefficient_α_eV_Å": 0, "conduction_spin_splitting_meV": 0, "conduction_spin_splitting_coefficient_α_eV_Å": 0}, "ground_state": {"method": "r²SCAN+rVV10", "program": "dft", "energy_above_hull_meV_per_atom": 159, "magnetic_order": "none"}, "notes_on_the_results": {"notes": ["Without the coupling, neither edge is a threefold level that lies clear of the other bands, so no split-off energy is given.", "The remaining notes are on the crystal's structure and ground state.", "Its volume ends 6% smaller than in the measured structure from which it began. The calculation leaves out thermal and zero-point expansion."]}, "run_times": {"this_property": ["r²SCAN single point, 2 runs (76 atoms): 15 s (18 k-points) and 37 s (60 k-points) on 16 vCPUs (Intel Xeon).", "r²SCAN single point with band energies, 3 runs (76 atoms, 18 k-points): from 21 s (bands at 15 k-points) to 2.0 min (bands at 96 k-points) on 16 vCPUs (Intel Xeon), summing to 3.1 min.", "r²SCAN+SOC single point with band energies (76 atoms, 18 k-points, with a search for the band edges over many further k-points): 95 s on 16 vCPUs (Intel Xeon).", "Together these used 88 vCPU-minutes."]}}